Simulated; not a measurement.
{"formula": "Cs3NaMnCl6", "space_group": "R-3c", "property": "magnetic ordering temperature, exchange couplings and magnons", "method": {"name": "r²SCAN+U+rVV10 (U = 1.7 eV on Mn) fit to collinear orders' energies, with a classical Monte Carlo", "program": "The DFT code and UppASD 6.0.2", "known_error": "On oxides and fluorides with a U it was mostly too low, and came within a quarter of the measured ordering temperature for 7 of 9 in our first test but only 1 of 11 in a second, where it gave 0.1 to 2 times the measured one, and it was far too high for a ferromagnetic iodide."}, "notes": ["These values belong to the calculated collinear order, which may well not be the real one, and another order would have others.", "The couplings are from the energies of collinear orders, with the relaxed crystal held. 10 runs were made, in cells of up to 44 atoms. The k-meshes have 9 to 27 points.", "The model leaves out anisotropy, which can hold a collinear order against a small gain.", "The Curie–Weiss temperature is much rougher than an ordering temperature, and can have the wrong sign where couplings compete.", "A coupling's neighbours are the number of such pairs that an atom of its first site has, on average.", "With the same couplings, quantum spins S would have mean-field and Curie–Weiss temperatures (S + 1)/S times as large as these classical ones.", "With a U the couplings and magnons may still be too strong. Classical spins order too low, which can hide that in the temperature.", "The remaining notes are on the crystal's structure and ground state.", "In our tests on five chlorides and bromides, the gap in r²SCAN with a U was up to 1.5 eV too narrow.", "r²SCAN+U+rVV10 can choose the wrong magnetic order, or give one to a crystal that really has none."], "caution": "Some of these results are doubtful; see the notes after them.", "structure": {"cell": {"a": 12.96, "c": 14.111}, "sites": [["Cs", "18e", 0.3755, 0, 0.25], ["Na", "6a", 0, 0, 0.25], ["Mn", "6b", 0, 0, 0], ["Cl", "36f", 0.0232, 0.1672, 0.389]], "relaxed_in": "r²SCAN+U+rVV10 (U = 1.7 eV on Mn)", "starting_structure": "a guess, made by putting other elements into another crystal's structure, and relaxing or resizing it with learned potentials"}, "values": {"neel_temperature_K": null, "mean_field_temperature_K": null, "curie_weiss_temperature_K": -0.83, "model_keeps_the_order": false, "magnon_bandwidth_meV": null, "mean_spins_with_what_they_induce_μB": {"Mn": 5.0}, "chief_couplings": [{"pair": "Mn–Mn", "distance_Å": 7.06, "neighbours": 2, "spins": "opposed", "J_meV": -0.06}, {"pair": "Mn–Mn", "distance_Å": 7.84, "neighbours": 6, "spins": "opposed", "J_meV": -0.01}, {"pair": "Mn–Mn", "distance_Å": 8.84, "neighbours": 6, "spins": "parallel", "J_meV": -0.01}]}, "ground_state": {"method": "r²SCAN+U+rVV10", "program": "dft", "energy_above_hull_meV_per_atom": 4, "magnetic_order": "antiferromagnetic", "kind_of_order_is_decided_in_this_method": false}, "notes_on_the_results": {"notes": ["They are fitted to E = −Σ J e·e over pairs of unit vectors, so a positive J favours parallel spins. There are 3 couplings, out to 8.8 Å, which take in those of longer bonds. The fit misses the energies by 0.00 meV per spin, where those energies span 0.17 meV per spin.", "All of one atom's couplings add up to: Mn +0.08 meV. In such a sum each counts as positive where it favours this order. In the model, parallel spins lie 0.15 meV per spin above this order, with the structure held.", "Cooled in UppASD, the model ends in a spiral or canted state, 0.03 meV per spin below this order. That gain is 41.5% of the cooled state's energy. In that state the Mn–Mn pairs at 7.84 Å that are opposed in this order have a mean cosine of +0.38, and the Mn–Mn pairs at 8.84 Å that are parallel in this order have a mean cosine of −0.71.", "In a classical Monte Carlo (UppASD) the cooled state orders at 0.25 K, against 0.56 K in mean field. Since that state isn't the collinear order that was calculated, neither of its temperatures is given as a value.", "The remaining notes are on the crystal's structure and ground state.", "The magnetic order is undecided, since the lowest states are too close to rank with confidence. The spins lie 7.1 Å or more apart and hardly couple, so they would be paramagnetic at all but the lowest temperatures.", "The gap depends on the order: in r²SCAN+U+rVV10 and on the same k-points, another state, with a net moment of 5.0 μB per formula unit, has a gap that is 0.15 eV narrower."]}, "run_times": {"this_property": ["r²SCAN+U+rVV10 single point, 10 runs (spin-polarised): from 12 s (22 atoms, 3×3×3 k-mesh) to 34 s (44 atoms, 12 k-points) on 16 vCPUs (Intel Xeon), summing to 3.6 min.", "UppASD, classical Heisenberg Monte Carlo temperature scan with the model's ground state (2 spins and 14 couplings per cell, supercells of some thousands of spins): 40 s on 16 vCPUs (Intel Xeon).", "Together these used 68 vCPU-minutes."]}}